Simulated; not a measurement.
{"formula": "MnPd6Ga2", "space_group": "C2/m", "property": "Bader charges", "method": {"name": "r²SCAN, with Bader's analysis of the density", "program": "our DFT code", "known_error": "In our tests on over 100 crystals, our DFT code's and VASP's mean charges of an element differed by 0.01 e in the median, and by about 0.3 e at most, in perchlorates, where our DFT code's match a calculation with all the electrons."}, "notes": ["Sites are numbered by element in the order of the structure's list, and are given only where an element's atoms differ by 0.05 e or more.", "A Bader charge is not an oxidation state: in a salt it's usually smaller, and in an alloy it also counts how the atoms share the space.", "Our own script averages the atoms' charges, and gives any maximum of the density on a bond between two like atoms of a non-metal or metalloid to those atoms.", "Electrons between the atoms, as in an electride, count as an atom's unless the density has a maximum there.", "The remaining notes are on the crystal's structure and ground state.", "r²SCAN can give a metal moments that are too large, or that the real one lacks, and can choose the wrong order."], "values": {"mean_charges_e": {"Mn": 0.92, "Pd": -0.35, "Ga": 0.59}, "charges_of_unlike_sites_e": {"Pd1": -0.36, "Pd2": -0.21, "Pd3": -0.49}, "mean_basin_volumes_Å3": {"Mn": 10.6, "Pd": 16.2, "Ga": 12.2}}, "structure": {"cell": {"a": 8.28, "b": 4.053, "c": 8.048, "beta": 101.91}, "sites": [["Mn", "2a", 0, 0, 0], ["Pd", "4i", 0.006, 0, 0.3191], ["Pd", "4i", 0.3374, 0, 0.4452], ["Pd", "4i", 0.3386, 0, 0.0989], ["Ga", "4i", 0.3168, 0, 0.7612]], "relaxed_in": "r²SCAN", "starting_structure": "a calculated one from the Alexandria database"}, "ground_state": {"method": "r²SCAN", "program": "our DFT code", "energy_above_hull_meV_per_atom": 71, "magnetic_order": "antiferromagnetic"}, "run_times": {"this_property": ["Our DFT code, r²SCAN single point with Bader charges (18 atoms, 336 k-points, spin-polarised): 59 s on 16 vCPUs (AMD EPYC)."]}}